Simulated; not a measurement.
{"material": "amorphous Si₀.₆Lu₀.₄O₁.₈ on 4H-SiC", "family": "amorphous insulators on GaN and silicon carbide", "design": {"channel": "4H-SiC", "host": "Si", "guest": "Lu", "share": 0.4, "nitrogen": 0}, "what": "one periodic stack of amorphous Si₀.₆Lu₀.₄O₁.₈ and 4H-SiC(0001), with two interfaces", "formula": "Lu14C120H24O75Si141", "method": "Quenched from the melt with the learned potential PET-MAD, and partly relaxed in r²SCAN with the channel's inner planes held. The barriers use this stack's line-up, HSE06 edges for the channel, and dielectric-dependent PBE0 edges for the vibrating glass. The channel is two mirrored halves, whose backs are capped with hydrogen and face each other across a gap.", "check_against_measurements": {"summary": "Barriers for holes were compared with 18 photoemission values from three groups, mostly of simple oxides on GaN. A change of insulator within one group's values was 0.63 eV off, against 1.03 eV for predicting no change, but among the metal oxides alone it was hardly better than predicting no change. Barriers for electrons failed the same check (1.6 eV off, no better than no change), and oxynitrides, the interface's own dipole and the other properties are unchecked.", "properties": {"barrier for holes": {"bar": "missed, with an error in a change of 0.63 eV, where 0.5 was allowed and predicting no change gives 1.03", "least_change_taken_as_resolved": "0.65 eV"}}, "failed": {"barrier for electrons": "an error in a change of 1.63 eV, against a bar of 0.50 and 1.60 for predicting no change"}}, "caveats": ["The hybrid's gaps of these glasses can miss those of real films by about 2 eV either way. Silica's is 9.9 eV against a measured 8.9 (Afanas'ev and Stesmans, 2000), and MgO's barriers on GaN are 2.3 eV for holes and 0.1 for electrons, against a measured 1.2 and 2.8 (Supardan and colleagues, 2019)."], "caution": "Some of these results are doubtful; see the notes after them.", "against_photoemission": "This very pair wasn't compared. In the check's SiO₂ on 4H-SiC, the insulator's conduction edge over the channel's valence edge is 0.13 eV above one group's measured value, and the barrier for holes is 0.88 eV above one group's measured value. This design may miss by another amount.", "quench_ps": 13.8, "barriers_ev": {"electrons": 1.159, "holes": 3.235}, "r2scan_gap_at_one_k_point_ev": 2.189, "largest_force_left_ev_angstrom": 0.092, "structure_from_learned_potential": {"lattice_angstrom": [[9.228, 5.328, 0.0], [-9.228, 5.328, 0.0], [0.0, 0.0, 44.74]], "sites_fractional": [["Si", 0.9981, 0.4951, 0.6092], ["Si", 0.1638, 0.8326, 0.611], ["Si", 0.9964, 0.9984, 0.6128], ["Si", 0.1655, 0.3391, 0.6114], ["Si", 0.3272, 0.6651, 0.6128], ["Si", 0.3335, 0.1643, 0.6131], ["Si", 0.4941, 0.4932, 0.6147], ["Si", 0.6619, 0.8295, 0.6128], ["Si", 0.4963, 0.9993, 0.6129], ["Si", 0.6705, 0.3345, 0.615], ["Si", 0.8345, 0.665, 0.6139], ["Si", 0.8362, 0.1649, 0.6132], ["C", 0.164, 0.6663, 0.5974], ["C", 0.3319, 0.9999, 0.5976], ["C", 0.1669, 0.1684, 0.6002], ["C", 0.3331, 0.5021, 0.5982], ["C", 0.4957, 0.8318, 0.5994], ["C", 0.5001, 0.3298, 0.5997], ["C", 0.6638, 0.6626, 0.6002], ["C", 0.8301, 0.9965, 0.5985], ["C", 0.6674, 0.1646, 0.6003], ["C", 0.8327, 0.4989, 0.5979], ["C", 0.9982, 0.8342, 0.5985], ["C", 0.9976, 0.3287, 0.5965], ["Si", 0.1664, 0.6669, 0.5557], ["Si", 0.3335, 0.0006, 0.5559], ["Si", 0.1671, 0.1671, 0.5567], ["Si", 0.3337, 0.5007, 0.5563], ["Si", 0.499, 0.8329, 0.5566], ["Si", 0.5002, 0.3326, 0.5571], ["Si", 0.666, 0.6655, 0.5572], ["Si", 0.8326, 0.9992, 0.5564], ["Si", 0.6669, 0.1666, 0.5571], ["Si", 0.8326, 0.4998, 0.5563], ["Si", 0.9993, 0.8333, 0.5563], ["Si", 0.9992, 0.332, 0.5553], ["C", 0.1667, 0.5, 0.5423], ["C", 0.3333, 0.8333, 0.5423], ["C", 0.1667, 1.0, 0.5423], ["C", 0.3333, 0.3333, 0.5423], ["C", 0.5, 0.6667, 0.5423], ["C", 0.5, 0.1667, 0.5423], ["C", 0.6667, 0.5, 0.5423], ["C", 0.8333, 0.8333, 0.5423], ["C", 0.6667, 1.0, 0.5423], ["C", 0.8333, 0.3333, 0.5423], ["C", 0.0, 0.6667, 0.5423], ["C", 0.0, 0.1667, 0.5423], ["Si", 0.1667, 0.5, 0.5], ["Si", 0.3333, 0.8333, 0.5], ["Si", 0.1667, 1.0, 0.5], ["Si", 0.3333, 0.3333, 0.5], ["Si", 0.5, 0.6667, 0.5], ["Si", 0.5, 0.1667, 0.5], ["Si", 0.6667, 0.5, 0.5], ["Si", 0.8333, 0.8333, 0.5], ["Si", 0.6667, 1.0, 0.5], ["Si", 0.8333, 0.3333, 0.5], ["Si", 0.0, 0.6667, 0.5], ["Si", 0.0, 0.1667, 0.5], ["C", 0.1667, 0.6667, 0.4859], ["C", 0.3333, 0.0, 0.4859], ["C", 0.1667, 0.1667, 0.4859], ["C", 0.3333, 0.5, 0.4859], ["C", 0.5, 0.8333, 0.4859], ["C", 0.5, 0.3333, 0.4859], ["C", 0.6667, 0.6667, 0.4859], ["C", 0.8333, 0.0, 0.4859], ["C", 0.6667, 0.1667, 0.4859], ["C", 0.8333, 0.5, 0.4859], ["C", 0.0, 0.8333, 0.4859], ["C", 0.0, 0.3333, 0.4859], ["Si", 0.1667, 0.6667, 0.4437], ["Si", 0.3333, 0.0, 0.4437], ["Si", 0.1667, 0.1667, 0.4437], ["Si", 0.3333, 0.5, 0.4437], ["Si", 0.5, 0.8333, 0.4437], ["Si", 0.5, 0.3333, 0.4437], ["Si", 0.6667, 0.6667, 0.4437], ["Si", 0.8333, 0.0, 0.4437], ["Si", 0.6667, 0.1667, 0.4437], ["Si", 0.8333, 0.5, 0.4437], ["Si", 0.0, 0.8333, 0.4437], ["Si", 0.0, 0.3333, 0.4437], ["C", 1.0, 0.5, 0.4297], ["C", 0.1667, 0.8333, 0.4297], ["C", 0.0, 0.0, 0.4297], ["C", 0.1667, 0.3333, 0.4297], ["C", 0.3333, 0.6667, 0.4297], ["C", 0.3333, 0.1667, 0.4297], ["C", 0.5, 0.5, 0.4297], ["C", 0.6667, 0.8333, 0.4297], ["C", 0.5, 1.0, 0.4297], ["C", 0.6667, 0.3333, 0.4297], ["C", 0.8333, 0.6667, 0.4297], ["C", 0.8333, 0.1667, 0.4297], ["Si", 1.0, 0.5, 0.3874], ["Si", 0.1667, 0.8333, 0.3874], ["Si", 0.0, 0.0, 0.3874], ["Si", 0.1667, 0.3333, 0.3874], ["Si", 0.3333, 0.6667, 0.3874], ["Si", 0.3333, 0.1667, 0.3874], ["Si", 0.5, 0.5, 0.3874], ["Si", 0.6667, 0.8333, 0.3874], ["Si", 0.5, 1.0, 0.3874], ["Si", 0.6667, 0.3333, 0.3874], ["Si", 0.8333, 0.6667, 0.3874], ["Si", 0.8333, 0.1667, 0.3874], ["C", 0.1667, 0.6667, 0.3733], ["C", 0.3333, 0.0, 0.3733], ["C", 0.1667, 0.1667, 0.3733], ["C", 0.3333, 0.5, 0.3733], ["C", 0.5, 0.8333, 0.3733], ["C", 0.5, 0.3333, 0.3733], ["C", 0.6667, 0.6667, 0.3733], ["C", 0.8333, 0.0, 0.3733], ["C", 0.6667, 0.1667, 0.3733], ["C", 0.8333, 0.5, 0.3733], ["C", 0.0, 0.8333, 0.3733], ["C", 0.0, 0.3333, 0.3733], ["H", 0.1667, 0.6667, 0.3494], ["H", 0.3333, 0.0, 0.3494], ["H", 0.1667, 0.1667, 0.3494], ["H", 0.3333, 0.5, 0.3494], ["H", 0.5, 0.8333, 0.3494], ["H", 0.5, 0.3333, 0.3494], ["H", 0.6667, 0.6667, 0.3494], ["H", 0.8333, 0.0, 0.3494], ["H", 0.6667, 0.1667, 0.3494], ["H", 0.8333, 0.5, 0.3494], ["H", 0.0, 0.8333, 0.3494], ["H", 0.0, 0.3333, 0.3494], ["Si", 0.9993, 0.506, 0.0025], ["Si", 0.1669, 0.8363, 0.0017], ["Si", 0.9993, 0.0002, 0.0009], ["Si", 0.1679, 0.3393, 0.0013], ["Si", 0.3325, 0.6692, 0.0024], ["Si", 0.3321, 0.172, 0.9988], ["Si", 0.5014, 0.5027, 0.9987], ["Si", 0.6641, 0.8363, 0.998], ["Si", 0.5006, 0.0037, 0.9986], ["Si", 0.6696, 0.3385, 0.9986], ["Si", 0.8349, 0.6704, 0.9998], ["Si", 0.8414, 0.1705, 0.0011], ["C", 0.1669, 0.6707, 0.0161], ["C", 0.3341, 0.0045, 0.0131], ["C", 0.166, 0.1706, 0.0142], ["C", 0.3351, 0.5029, 0.0143], ["C", 0.5002, 0.8368, 0.0136], ["C", 0.5012, 0.3355, 0.0132], ["C", 0.6669, 0.6712, 0.0128], ["C", 0.8315, 0.0002, 0.0137], ["C", 0.6709, 0.1698, 0.0128], ["C", 0.8323, 0.5029, 0.0145], ["C", 0.0012, 0.8352, 0.0148], ["C", 0.0016, 0.3384, 0.0148], ["Si", 0.1666, 0.6676, 0.0574], ["Si", 0.3337, 0.0011, 0.0559], ["Si", 0.167, 0.1675, 0.0563], ["Si", 0.3339, 0.5002, 0.0565], ["Si", 0.5007, 0.8343, 0.0561], ["Si", 0.5003, 0.3337, 0.0556], ["Si", 0.6665, 0.6676, 0.0556], ["Si", 0.8322, 0.9994, 0.0562], ["Si", 0.6674, 0.1672, 0.0557], ["Si", 0.8325, 0.5003, 0.0565], ["Si", 0.0002, 0.8334, 0.0566], ["Si", 0.0, 0.3339, 0.0569], ["C", 0.1667, 0.5, 0.0702], ["C", 0.3333, 0.8333, 0.0702], ["C", 0.1667, 1.0, 0.0702], ["C", 0.3333, 0.3333, 0.0702], ["C", 0.5, 0.6667, 0.0702], ["C", 0.5, 0.1667, 0.0702], ["C", 0.6667, 0.5, 0.0702], ["C", 0.8333, 0.8333, 0.0702], ["C", 0.6667, 1.0, 0.0702], ["C", 0.8333, 0.3333, 0.0702], ["C", 0.0, 0.6667, 0.0702], ["C", 0.0, 0.1667, 0.0702], ["Si", 0.1667, 0.5, 0.1126], ["Si", 0.3333, 0.8333, 0.1126], ["Si", 0.1667, 1.0, 0.1126], ["Si", 0.3333, 0.3333, 0.1126], ["Si", 0.5, 0.6667, 0.1126], ["Si", 0.5, 0.1667, 0.1126], ["Si", 0.6667, 0.5, 0.1126], ["Si", 0.8333, 0.8333, 0.1126], ["Si", 0.6667, 1.0, 0.1126], ["Si", 0.8333, 0.3333, 0.1126], ["Si", 0.0, 0.6667, 0.1126], ["Si", 0.0, 0.1667, 0.1126], ["C", 0.1667, 0.6667, 0.1267], ["C", 0.3333, 0.0, 0.1267], ["C", 0.1667, 0.1667, 0.1267], ["C", 0.3333, 0.5, 0.1267], ["C", 0.5, 0.8333, 0.1267], ["C", 0.5, 0.3333, 0.1267], ["C", 0.6667, 0.6667, 0.1267], ["C", 0.8333, 0.0, 0.1267], ["C", 0.6667, 0.1667, 0.1267], ["C", 0.8333, 0.5, 0.1267], ["C", 0.0, 0.8333, 0.1267], ["C", 0.0, 0.3333, 0.1267], ["Si", 0.1667, 0.6667, 0.1688], ["Si", 0.3333, 0.0, 0.1688], ["Si", 0.1667, 0.1667, 0.1688], ["Si", 0.3333, 0.5, 0.1688], ["Si", 0.5, 0.8333, 0.1688], ["Si", 0.5, 0.3333, 0.1688], ["Si", 0.6667, 0.6667, 0.1688], ["Si", 0.8333, 0.0, 0.1688], ["Si", 0.6667, 0.1667, 0.1688], ["Si", 0.8333, 0.5, 0.1688], ["Si", 0.0, 0.8333, 0.1688], ["Si", 0.0, 0.3333, 0.1688], ["C", 1.0, 0.5, 0.1828], ["C", 0.1667, 0.8333, 0.1828], ["C", 0.0, 0.0, 0.1828], ["C", 0.1667, 0.3333, 0.1828], ["C", 0.3333, 0.6667, 0.1828], ["C", 0.3333, 0.1667, 0.1828], ["C", 0.5, 0.5, 0.1828], ["C", 0.6667, 0.8333, 0.1828], ["C", 0.5, 1.0, 0.1828], ["C", 0.6667, 0.3333, 0.1828], ["C", 0.8333, 0.6667, 0.1828], ["C", 0.8333, 0.1667, 0.1828], ["Si", 1.0, 0.5, 0.2251], ["Si", 0.1667, 0.8333, 0.2251], ["Si", 0.0, 0.0, 0.2251], ["Si", 0.1667, 0.3333, 0.2251], ["Si", 0.3333, 0.6667, 0.2251], ["Si", 0.3333, 0.1667, 0.2251], ["Si", 0.5, 0.5, 0.2251], ["Si", 0.6667, 0.8333, 0.2251], ["Si", 0.5, 1.0, 0.2251], ["Si", 0.6667, 0.3333, 0.2251], ["Si", 0.8333, 0.6667, 0.2251], ["Si", 0.8333, 0.1667, 0.2251], ["C", 0.1667, 0.6667, 0.2392], ["C", 0.3333, 0.0, 0.2392], ["C", 0.1667, 0.1667, 0.2392], ["C", 0.3333, 0.5, 0.2392], ["C", 0.5, 0.8333, 0.2392], ["C", 0.5, 0.3333, 0.2392], ["C", 0.6667, 0.6667, 0.2392], ["C", 0.8333, 0.0, 0.2392], ["C", 0.6667, 0.1667, 0.2392], ["C", 0.8333, 0.5, 0.2392], ["C", 0.0, 0.8333, 0.2392], ["C", 0.0, 0.3333, 0.2392], ["H", 0.1667, 0.6667, 0.2631], ["H", 0.3333, 0.0, 0.2631], ["H", 0.1667, 0.1667, 0.2631], ["H", 0.3333, 0.5, 0.2631], ["H", 0.5, 0.8333, 0.2631], ["H", 0.5, 0.3333, 0.2631], ["H", 0.6667, 0.6667, 0.2631], ["H", 0.8333, 0.0, 0.2631], ["H", 0.6667, 0.1667, 0.2631], ["H", 0.8333, 0.5, 0.2631], ["H", 0.0, 0.8333, 0.2631], ["H", 0.0, 0.3333, 0.2631], ["O", 0.2434, 0.1934, 0.7389], ["Lu", 0.6394, 0.3583, 0.8657], ["O", 0.9937, 0.9922, 0.9654], ["O", 0.6826, 0.341, 0.9624], ["O", 0.1455, 0.2623, 0.8369], ["O", 0.3015, 0.9453, 0.6984], ["Si", 0.3144, 0.3566, 0.8278], ["O", 0.9536, 0.7518, 0.8438], ["O", 0.8644, 0.5138, 0.8949], ["O", 0.0932, 0.1813, 0.9206], ["Lu", 0.5505, 0.6079, 0.874], ["O", 0.8527, 0.6667, 0.6493], ["O", 0.2656, 0.5002, 0.6945], ["Si", 0.9057, 0.3894, 0.8918], ["O", 0.3158, 0.6449, 0.7521], ["O", 0.1592, 0.3484, 0.9641], ["O", 0.544, 0.8063, 0.8498], ["O", 0.6835, 0.7518, 0.908], ["O", 0.6303, 0.624, 0.7526], ["Si", 0.6328, 0.5627, 0.7179], ["Si", 0.1565, 0.5066, 0.6666], ["O", 0.3928, 0.2868, 0.8504], ["Si", 0.3801, 0.6913, 0.8387], ["Si", 0.818, 0.6621, 0.8217], ["Lu", 0.3332, 0.4307, 0.7523], ["O", 0.0095, 0.4787, 0.6451], ["O", 0.6989, 0.0066, 0.9098], ["Lu", 0.1369, 0.007, 0.9332], ["O", 0.9712, 0.3769, 0.7998], ["O", 0.166, 0.818, 0.9634], ["O", 0.8617, 0.1646, 0.6497], ["O", 0.3209, 0.1571, 0.9033], ["O", 0.9897, 0.0075, 0.6494], ["Si", 0.0239, 0.2544, 0.9407], ["O", 0.7703, 0.7578, 0.8017], ["O", 0.5667, 0.1691, 0.7293], ["O", 0.9173, 0.7505, 0.755], ["O", 0.3089, 0.6684, 0.966], ["Lu", 0.306, 0.7177, 0.7071], ["O", 0.7191, 0.2687, 0.8325], ["O", 0.7883, 0.9153, 0.7525], ["O", 0.2975, 0.6523, 0.6494], ["O", 0.316, 0.1733, 0.9625], ["O", 0.7522, 0.5194, 0.7142], ["Lu", 0.641, 0.0313, 0.7365], ["Lu", 0.6466, 0.0434, 0.8635], ["O", 0.1789, 0.8491, 0.6475], ["Si", 0.3397, 0.1271, 0.8691], ["O", 0.9805, 0.3507, 0.9189], ["Lu", 0.3595, 0.0762, 0.7382], ["Si", 0.3089, 0.653, 0.9008], ["O", 0.4164, 0.9193, 0.7607], ["O", 0.9943, 0.8473, 0.8996], ["O", 0.6543, 0.8447, 0.9609], ["O", 0.6912, 0.3456, 0.6504], ["Si", 0.166, 0.6676, 0.9532], ["O", 0.4813, 0.1092, 0.8655], ["Si", 0.6242, 0.8469, 0.9252], ["Lu", 0.3072, 0.3294, 0.6812], ["O", 0.0189, 0.5296, 0.9658], ["Si", 0.6582, 0.8348, 0.6848], ["O", 0.3758, 0.5312, 0.8385], ["Lu", 0.6816, 0.1708, 0.9391], ["Lu", 0.8589, 0.513, 0.6764], ["O", 0.4926, 0.4993, 0.9628], ["Si", 0.9704, 0.6425, 0.7688], ["Si", 0.9368, 0.0953, 0.6714], ["O", 0.4572, 0.7876, 0.9138], ["O", 0.9545, 0.5006, 0.7519], ["O", 0.3639, 0.3669, 0.7946], ["O", 0.6819, 0.5573, 0.8433], ["O", 0.3398, 0.5185, 0.9016], ["O", 0.0111, 0.077, 0.7934], ["O", 0.4647, 0.4641, 0.6497], ["O", 0.5358, 0.8531, 0.7026], ["O", 0.8041, 0.9876, 0.6941], ["Si", 0.9654, 0.361, 0.7631], ["O", 0.467, 0.4313, 0.7159], ["O", 0.5081, 0.012, 0.9625], ["Si", 0.3046, 0.7593, 0.7739], ["O", 0.109, 0.3545, 0.7546], ["O", 0.8437, 0.6732, 0.9641], ["O", 0.663, 0.6965, 0.6962], ["O", 0.9772, 0.3994, 0.8592], ["Si", 0.7761, 0.7698, 0.7648], ["Si", 0.3196, 0.9839, 0.6632], ["O", 0.8717, 0.1818, 0.9627], ["O", 0.8449, 0.2028, 0.7517], ["O", 0.1617, 0.3617, 0.6481], ["O", 0.0903, 0.5797, 0.6916], ["O", 0.737, 0.2479, 0.8918], ["O", 0.9578, 0.9924, 0.8534], ["O", 0.1455, 0.7487, 0.7734], ["O", 0.8757, 0.5809, 0.7997], ["O", 0.8606, 0.1422, 0.8346], ["O", 0.1968, 0.988, 0.8566], ["Lu", 0.3643, 0.3568, 0.9294], ["O", 0.3234, 0.1374, 0.6517], ["Si", 0.8844, 0.3081, 0.8297], ["Si", 0.9982, 0.1118, 0.8268], ["Si", 0.0242, 0.8929, 0.8646], ["O", 0.062, 0.1863, 0.6952], ["O", 0.3342, 0.731, 0.8082], ["O", 0.4675, 0.9944, 0.6495], ["O", 0.5741, 0.4573, 0.9014], ["Lu", 0.7942, 0.6349, 0.9208], ["Lu", 0.0112, 0.1197, 0.7454], ["O", 0.65, 0.8343, 0.649], ["O", 0.173, 0.6514, 0.9176], ["O", 0.2773, 0.6812, 0.8663]]}, "structure_after_r2scan": {"lattice_angstrom": [[9.228, 5.328, 0.0], [-9.228, 5.328, 0.0], [0.0, 0.0, 44.74]], "sites_fractional": [["Si", 0.9981, 0.4947, 0.609], ["Si", 0.1633, 0.8313, 0.6107], ["Si", 0.9949, 0.9968, 0.6128], ["Si", 0.1646, 0.3378, 0.6112], ["Si", 0.3272, 0.664, 0.6122], ["Si", 0.3327, 0.1628, 0.6128], ["Si", 0.4933, 0.4918, 0.6142], ["Si", 0.6612, 0.8275, 0.6124], ["Si", 0.4964, 0.9982, 0.6124], ["Si", 0.67, 0.3332, 0.6146], ["Si", 0.8339, 0.6642, 0.6136], ["Si", 0.8353, 0.1636, 0.613], ["C", 0.1637, 0.6655, 0.5972], ["C", 0.3315, 0.9988, 0.5974], ["C", 0.1657, 0.1669, 0.6004], ["C", 0.3324, 0.5006, 0.598], ["C", 0.4959, 0.831, 0.5992], ["C", 0.4995, 0.3287, 0.5996], ["C", 0.6632, 0.6614, 0.6], ["C", 0.8291, 0.9952, 0.5985], ["C", 0.667, 0.1637, 0.6002], ["C", 0.8325, 0.4982, 0.5979], ["C", 0.9979, 0.8335, 0.5985], ["C", 0.9968, 0.3278, 0.5966], ["Si", 0.1662, 0.6667, 0.5556], ["Si", 0.3334, 0.0004, 0.5558], ["Si", 0.1669, 0.167, 0.5568], ["Si", 0.3336, 0.5005, 0.5562], ["Si", 0.499, 0.8327, 0.5565], ["Si", 0.5001, 0.3323, 0.557], ["Si", 0.6658, 0.6652, 0.5572], ["Si", 0.8323, 0.999, 0.5564], ["Si", 0.6669, 0.1663, 0.5571], ["Si", 0.8327, 0.4996, 0.5563], ["Si", 0.9992, 0.8332, 0.5564], ["Si", 0.9991, 0.3318, 0.5554], ["C", 0.1667, 0.5, 0.5423], ["C", 0.3333, 0.8333, 0.5423], ["C", 0.1667, 1.0, 0.5423], ["C", 0.3333, 0.3333, 0.5423], ["C", 0.5, 0.6667, 0.5423], ["C", 0.5, 0.1667, 0.5423], ["C", 0.6667, 0.5, 0.5423], ["C", 0.8333, 0.8333, 0.5423], ["C", 0.6667, 1.0, 0.5423], ["C", 0.8333, 0.3333, 0.5423], ["C", 0.0, 0.6667, 0.5423], ["C", 0.0, 0.1667, 0.5423], ["Si", 0.1667, 0.5, 0.5], ["Si", 0.3333, 0.8333, 0.5], ["Si", 0.1667, 1.0, 0.5], ["Si", 0.3333, 0.3333, 0.5], ["Si", 0.5, 0.6667, 0.5], ["Si", 0.5, 0.1667, 0.5], ["Si", 0.6667, 0.5, 0.5], ["Si", 0.8333, 0.8333, 0.5], ["Si", 0.6667, 1.0, 0.5], ["Si", 0.8333, 0.3333, 0.5], ["Si", 0.0, 0.6667, 0.5], ["Si", 0.0, 0.1667, 0.5], ["C", 0.1667, 0.6667, 0.4859], ["C", 0.3333, 0.0, 0.4859], ["C", 0.1667, 0.1667, 0.4859], ["C", 0.3333, 0.5, 0.4859], ["C", 0.5, 0.8333, 0.4859], ["C", 0.5, 0.3333, 0.4859], ["C", 0.6667, 0.6667, 0.4859], ["C", 0.8333, 0.0, 0.4859], ["C", 0.6667, 0.1667, 0.4859], ["C", 0.8333, 0.5, 0.4859], ["C", 0.0, 0.8333, 0.4859], ["C", 0.0, 0.3333, 0.4859], ["Si", 0.1667, 0.6667, 0.4437], ["Si", 0.3333, 0.0, 0.4437], ["Si", 0.1667, 0.1667, 0.4437], ["Si", 0.3333, 0.5, 0.4437], ["Si", 0.5, 0.8333, 0.4437], ["Si", 0.5, 0.3333, 0.4437], ["Si", 0.6667, 0.6667, 0.4437], ["Si", 0.8333, 0.0, 0.4437], ["Si", 0.6667, 0.1667, 0.4437], ["Si", 0.8333, 0.5, 0.4437], ["Si", 0.0, 0.8333, 0.4437], ["Si", 0.0, 0.3333, 0.4437], ["C", 1.0, 0.5, 0.4297], ["C", 0.1667, 0.8333, 0.4297], ["C", 0.0, 0.0, 0.4297], ["C", 0.1667, 0.3333, 0.4297], ["C", 0.3333, 0.6667, 0.4297], ["C", 0.3333, 0.1667, 0.4297], ["C", 0.5, 0.5, 0.4297], ["C", 0.6667, 0.8333, 0.4297], ["C", 0.5, 1.0, 0.4297], ["C", 0.6667, 0.3333, 0.4297], ["C", 0.8333, 0.6667, 0.4297], ["C", 0.8333, 0.1667, 0.4297], ["Si", 1.0, 0.5, 0.3874], ["Si", 0.1667, 0.8333, 0.3874], ["Si", 0.0, 0.0, 0.3874], ["Si", 0.1667, 0.3333, 0.3874], ["Si", 0.3333, 0.6667, 0.3874], ["Si", 0.3333, 0.1667, 0.3874], ["Si", 0.5, 0.5, 0.3874], ["Si", 0.6667, 0.8333, 0.3874], ["Si", 0.5, 1.0, 0.3874], ["Si", 0.6667, 0.3333, 0.3874], ["Si", 0.8333, 0.6667, 0.3874], ["Si", 0.8333, 0.1667, 0.3874], ["C", 0.1667, 0.6667, 0.3733], ["C", 0.3333, 0.0, 0.3733], ["C", 0.1667, 0.1667, 0.3733], ["C", 0.3333, 0.5, 0.3733], ["C", 0.5, 0.8333, 0.3733], ["C", 0.5, 0.3333, 0.3733], ["C", 0.6667, 0.6667, 0.3733], ["C", 0.8333, 0.0, 0.3733], ["C", 0.6667, 0.1667, 0.3733], ["C", 0.8333, 0.5, 0.3733], ["C", 0.0, 0.8333, 0.3733], ["C", 0.0, 0.3333, 0.3733], ["H", 0.1667, 0.6667, 0.3494], ["H", 0.3333, 0.0, 0.3494], ["H", 0.1667, 0.1667, 0.3494], ["H", 0.3333, 0.5, 0.3494], ["H", 0.5, 0.8333, 0.3494], ["H", 0.5, 0.3333, 0.3494], ["H", 0.6667, 0.6667, 0.3494], ["H", 0.8333, 0.0, 0.3494], ["H", 0.6667, 0.1667, 0.3494], ["H", 0.8333, 0.5, 0.3494], ["H", 0.0, 0.8333, 0.3494], ["H", 0.0, 0.3333, 0.3494], ["Si", 0.0009, 0.5048, 0.0022], ["Si", 0.1679, 0.8346, 0.0017], ["Si", 0.9996, 0.9999, 0.0009], ["Si", 0.1689, 0.3372, 0.0013], ["Si", 0.3337, 0.6682, 0.0021], ["Si", 0.3312, 0.1681, 0.9986], ["Si", 0.5044, 0.4996, 0.9979], ["Si", 0.6651, 0.8344, 0.999], ["Si", 0.4998, 0.0006, 0.9988], ["Si", 0.6705, 0.3367, 0.9986], ["Si", 0.8392, 0.6733, 0.0004], ["Si", 0.8428, 0.1685, 0.0013], ["C", 0.1678, 0.6691, 0.016], ["C", 0.3345, 0.0026, 0.0132], ["C", 0.167, 0.1697, 0.0143], ["C", 0.3379, 0.5019, 0.0133], ["C", 0.5006, 0.8352, 0.0139], ["C", 0.5017, 0.3327, 0.0128], ["C", 0.6676, 0.6689, 0.0129], ["C", 0.8321, 0.999, 0.0142], ["C", 0.6718, 0.1687, 0.0122], ["C", 0.8334, 0.5019, 0.0142], ["C", 0.0041, 0.8365, 0.0151], ["C", 0.0028, 0.3374, 0.0146], ["Si", 0.1666, 0.6674, 0.0573], ["Si", 0.3334, 0.0006, 0.0559], ["Si", 0.167, 0.1671, 0.0562], ["Si", 0.3348, 0.5, 0.0561], ["Si", 0.5003, 0.8338, 0.0562], ["Si", 0.5003, 0.3332, 0.0555], ["Si", 0.6663, 0.6669, 0.0556], ["Si", 0.8325, 0.9993, 0.0564], ["Si", 0.6676, 0.167, 0.0557], ["Si", 0.8327, 0.5, 0.0563], ["Si", 0.0009, 0.8339, 0.0567], ["Si", 0.0002, 0.3338, 0.0568], ["C", 0.1667, 0.5, 0.0702], ["C", 0.3333, 0.8333, 0.0702], ["C", 0.1667, 1.0, 0.0702], ["C", 0.3333, 0.3333, 0.0702], ["C", 0.5, 0.6667, 0.0702], ["C", 0.5, 0.1667, 0.0702], ["C", 0.6667, 0.5, 0.0702], ["C", 0.8333, 0.8333, 0.0702], ["C", 0.6667, 1.0, 0.0702], ["C", 0.8333, 0.3333, 0.0702], ["C", 0.0, 0.6667, 0.0702], ["C", 0.0, 0.1667, 0.0702], ["Si", 0.1667, 0.5, 0.1126], ["Si", 0.3333, 0.8333, 0.1126], ["Si", 0.1667, 1.0, 0.1126], ["Si", 0.3333, 0.3333, 0.1126], ["Si", 0.5, 0.6667, 0.1126], ["Si", 0.5, 0.1667, 0.1126], ["Si", 0.6667, 0.5, 0.1126], ["Si", 0.8333, 0.8333, 0.1126], ["Si", 0.6667, 1.0, 0.1126], ["Si", 0.8333, 0.3333, 0.1126], ["Si", 0.0, 0.6667, 0.1126], ["Si", 0.0, 0.1667, 0.1126], ["C", 0.1667, 0.6667, 0.1267], ["C", 0.3333, 0.0, 0.1267], ["C", 0.1667, 0.1667, 0.1267], ["C", 0.3333, 0.5, 0.1267], ["C", 0.5, 0.8333, 0.1267], ["C", 0.5, 0.3333, 0.1267], ["C", 0.6667, 0.6667, 0.1267], ["C", 0.8333, 0.0, 0.1267], ["C", 0.6667, 0.1667, 0.1267], ["C", 0.8333, 0.5, 0.1267], ["C", 0.0, 0.8333, 0.1267], ["C", 0.0, 0.3333, 0.1267], ["Si", 0.1667, 0.6667, 0.1688], ["Si", 0.3333, 0.0, 0.1688], ["Si", 0.1667, 0.1667, 0.1688], ["Si", 0.3333, 0.5, 0.1688], ["Si", 0.5, 0.8333, 0.1688], ["Si", 0.5, 0.3333, 0.1688], ["Si", 0.6667, 0.6667, 0.1688], ["Si", 0.8333, 0.0, 0.1688], ["Si", 0.6667, 0.1667, 0.1688], ["Si", 0.8333, 0.5, 0.1688], ["Si", 0.0, 0.8333, 0.1688], ["Si", 0.0, 0.3333, 0.1688], ["C", 1.0, 0.5, 0.1828], ["C", 0.1667, 0.8333, 0.1828], ["C", 0.0, 0.0, 0.1828], ["C", 0.1667, 0.3333, 0.1828], ["C", 0.3333, 0.6667, 0.1828], ["C", 0.3333, 0.1667, 0.1828], ["C", 0.5, 0.5, 0.1828], ["C", 0.6667, 0.8333, 0.1828], ["C", 0.5, 1.0, 0.1828], ["C", 0.6667, 0.3333, 0.1828], ["C", 0.8333, 0.6667, 0.1828], ["C", 0.8333, 0.1667, 0.1828], ["Si", 1.0, 0.5, 0.2251], ["Si", 0.1667, 0.8333, 0.2251], ["Si", 0.0, 0.0, 0.2251], ["Si", 0.1667, 0.3333, 0.2251], ["Si", 0.3333, 0.6667, 0.2251], ["Si", 0.3333, 0.1667, 0.2251], ["Si", 0.5, 0.5, 0.2251], ["Si", 0.6667, 0.8333, 0.2251], ["Si", 0.5, 1.0, 0.2251], ["Si", 0.6667, 0.3333, 0.2251], ["Si", 0.8333, 0.6667, 0.2251], ["Si", 0.8333, 0.1667, 0.2251], ["C", 0.1667, 0.6667, 0.2392], ["C", 0.3333, 0.0, 0.2392], ["C", 0.1667, 0.1667, 0.2392], ["C", 0.3333, 0.5, 0.2392], ["C", 0.5, 0.8333, 0.2392], ["C", 0.5, 0.3333, 0.2392], ["C", 0.6667, 0.6667, 0.2392], ["C", 0.8333, 0.0, 0.2392], ["C", 0.6667, 0.1667, 0.2392], ["C", 0.8333, 0.5, 0.2392], ["C", 0.0, 0.8333, 0.2392], ["C", 0.0, 0.3333, 0.2392], ["H", 0.1667, 0.6667, 0.2631], ["H", 0.3333, 0.0, 0.2631], ["H", 0.1667, 0.1667, 0.2631], ["H", 0.3333, 0.5, 0.2631], ["H", 0.5, 0.8333, 0.2631], ["H", 0.5, 0.3333, 0.2631], ["H", 0.6667, 0.6667, 0.2631], ["H", 0.8333, 0.0, 0.2631], ["H", 0.6667, 0.1667, 0.2631], ["H", 0.8333, 0.5, 0.2631], ["H", 0.0, 0.8333, 0.2631], ["H", 0.0, 0.3333, 0.2631], ["O", 0.2474, 0.1831, 0.7393], ["Lu", 0.6359, 0.3396, 0.8653], ["O", 0.9913, 0.9957, 0.9654], ["O", 0.6844, 0.3421, 0.9614], ["O", 0.1539, 0.2553, 0.8384], ["O", 0.305, 0.9446, 0.6981], ["Si", 0.322, 0.3459, 0.8286], ["O", 0.9601, 0.7387, 0.8423], ["O", 0.8435, 0.4943, 0.9002], ["O", 0.0942, 0.1756, 0.9208], ["Lu", 0.5592, 0.5969, 0.8762], ["O", 0.8512, 0.6651, 0.6491], ["O", 0.2658, 0.4994, 0.6944], ["Si", 0.9006, 0.3835, 0.8937], ["O", 0.315, 0.6254, 0.7541], ["O", 0.1605, 0.3444, 0.9639], ["O", 0.5577, 0.7943, 0.8516], ["O", 0.6811, 0.7219, 0.9131], ["O", 0.6307, 0.6123, 0.7523], ["Si", 0.6331, 0.5538, 0.7175], ["Si", 0.1599, 0.5094, 0.6664], ["O", 0.3992, 0.269, 0.8494], ["Si", 0.3945, 0.6825, 0.8395], ["Si", 0.8172, 0.6457, 0.8225], ["Lu", 0.3369, 0.4193, 0.7527], ["O", 0.0114, 0.4802, 0.6452], ["O", 0.7069, 0.9917, 0.9109], ["Lu", 0.1264, 0.9865, 0.9333], ["O", 0.9752, 0.364, 0.8013], ["O", 0.1672, 0.8156, 0.9633], ["O", 0.8612, 0.1628, 0.6497], ["O", 0.3041, 0.1329, 0.9018], ["O", 0.9846, 0.0026, 0.6496], ["Si", 0.0243, 0.2477, 0.9409], ["O", 0.7674, 0.739, 0.8021], ["O", 0.5772, 0.1529, 0.73], ["O", 0.9192, 0.7294, 0.7567], ["O", 0.3093, 0.6671, 0.9658], ["Lu", 0.3023, 0.7124, 0.71], ["O", 0.7158, 0.2464, 0.8327], ["O", 0.7978, 0.9, 0.7525], ["O", 0.2988, 0.6514, 0.6488], ["O", 0.3141, 0.1646, 0.9623], ["O", 0.7504, 0.5074, 0.7142], ["Lu", 0.6492, 0.0135, 0.736], ["Lu", 0.6537, 0.0306, 0.8643], ["O", 0.1792, 0.8476, 0.6473], ["Si", 0.339, 0.1076, 0.8682], ["O", 0.9847, 0.3461, 0.919], ["Lu", 0.3687, 0.0709, 0.7379], ["Si", 0.3133, 0.6452, 0.901], ["O", 0.4002, 0.894, 0.7584], ["O", 0.0243, 0.85, 0.8973], ["O", 0.653, 0.8407, 0.9623], ["O", 0.6911, 0.3437, 0.6501], ["Si", 0.1666, 0.6652, 0.9526], ["O", 0.4827, 0.0918, 0.8675], ["Si", 0.6299, 0.831, 0.9264], ["Lu", 0.3048, 0.3267, 0.6801], ["O", 0.0199, 0.527, 0.9654], ["Si", 0.6551, 0.8232, 0.6842], ["O", 0.387, 0.5208, 0.8397], ["Lu", 0.6798, 0.1545, 0.9391], ["Lu", 0.8594, 0.5112, 0.6755], ["O", 0.5092, 0.4888, 0.9613], ["Si", 0.9652, 0.6168, 0.771], ["Si", 0.9321, 0.0904, 0.6715], ["O", 0.4647, 0.7768, 0.914], ["O", 0.9495, 0.4782, 0.7527], ["O", 0.3691, 0.3581, 0.7951], ["O", 0.6852, 0.5448, 0.8452], ["O", 0.3376, 0.5071, 0.9026], ["O", 0.0168, 0.0729, 0.7942], ["O", 0.463, 0.462, 0.6493], ["O", 0.5302, 0.8337, 0.7029], ["O", 0.7956, 0.9816, 0.694], ["Si", 0.9668, 0.3433, 0.7647], ["O", 0.4666, 0.4248, 0.7148], ["O", 0.5043, 0.0068, 0.9627], ["Si", 0.3024, 0.7398, 0.7756], ["O", 0.1112, 0.3407, 0.7553], ["O", 0.8539, 0.683, 0.9649], ["O", 0.6698, 0.6906, 0.696], ["O", 0.9672, 0.4019, 0.8602], ["Si", 0.7793, 0.7525, 0.7654], ["Si", 0.3205, 0.9814, 0.6627], ["O", 0.8719, 0.1787, 0.9629], ["O", 0.8467, 0.1834, 0.754], ["O", 0.1608, 0.3611, 0.6481], ["O", 0.093, 0.5818, 0.6917], ["O", 0.7375, 0.233, 0.8927], ["O", 0.9649, 0.9791, 0.8528], ["O", 0.139, 0.7154, 0.7782], ["O", 0.8619, 0.5522, 0.8007], ["O", 0.8714, 0.1377, 0.8376], ["O", 0.2063, 0.9769, 0.851], ["Lu", 0.3451, 0.3318, 0.9283], ["O", 0.3227, 0.1348, 0.6516], ["Si", 0.8851, 0.2983, 0.8311], ["Si", 0.0065, 0.1051, 0.828], ["Si", 0.037, 0.8822, 0.8626], ["O", 0.0571, 0.179, 0.6956], ["O", 0.3597, 0.7329, 0.8088], ["O", 0.4684, 0.9933, 0.6491], ["O", 0.5462, 0.4183, 0.9008], ["Lu", 0.7208, 0.541, 0.9338], ["Lu", 0.0172, 0.1071, 0.746], ["O", 0.6476, 0.8266, 0.6487], ["O", 0.1785, 0.6496, 0.9171], ["O", 0.2881, 0.6739, 0.8662]]}, "definitions": "The barrier for holes is the channel's valence edge less the insulator's, and that for electrons is the insulator's conduction edge less the channel's. By our own rule, the glass's valence edge passes over one filled level for every 20 anions, which in oxides usually puts it 0.2 to 0.7 eV under the highest, and with nitrogen can put it further. Its conduction edge passes over up to as many empty levels that are spread over fewer than ten atoms.", "notes_on_the_results": {"known_limit": "Against 12 measured cases on GaN and SiC, ten of this method's conduction edges were within about 0.8 eV, as often high as low. MgO's was about 3 eV too low, and that of an oxide of Al and Ti 1.5 eV too high. So a change in the barrier for electrons between insulators was no better than predicting none. "}, "run_times": ["r²SCAN and HSE06 on the channel's crystal (8 atoms): 8 s on 16 vCPUs (Intel Xeon).", "melt, quench and vibrations of the glass with PET-MAD, 6 runs (112 atoms): 2,171 to 2,714 s each on 4 vCPUs (AMD EPYC).", "r²SCAN relaxation of the glass in the DFT code, 6 runs (112 atoms): 118 to 541 s each on 16 vCPUs (AMD EPYC, Intel Xeon).", "levels of the glass in the DFT code, once with HSE06 and twice with dielectric-dependent PBE0, 6 runs (112 atoms): 405 to 1,145 s each on 16 vCPUs (AMD EPYC, Intel Xeon).", "melt and quench of the insulator on the channel with PET-MAD, 10 runs (278 atoms): 935 to 1,699 s each on 16 vCPUs (AMD EPYC, Intel Xeon).", "r²SCAN relaxation of the stack in the DFT code, 10 runs (374 atoms): 175 to 424 s each on 16 vCPUs (AMD EPYC, Intel Xeon)."]}